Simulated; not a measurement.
{"formula": "Ba8RhAu2Zn", "space_group": "P2/m", "property": "relaxed structure and formation energy", "method": {"name": "r²SCAN", "program": "dft", "known_error": "On alloys and other crystals with few anions or none in our tests, it missed measured formation enthalpies by 0.05 eV per atom and volumes by 1.5% on average. Its competing phases and elements may have used any of our builds. Put on one zero, their energies agreed within 0.13 meV per atom in nine of ten, but about one magnetic run in fifty ended in another state."}, "notes": ["The values with spin–orbit coupling rest on a further run, with no atom moved and the spins started along c. All the others leave it out.", "The hull is built from a list of measured and predicted phases of these elements, in the same method. Most of those were relaxed by a learned potential and then loosely by DFT, which in a few left the potential's cell as it was.", "In our tests the cohesive energies of 22 transition metals missed by 0.4 eV per atom on average, and a compound carries its elements' errors in proportion.", "The states at the Fermi level are averaged over about 0.1 eV.", "A label such as Ba1 counts that element's sites, in the structure's order.", "The formation energy is relative to bcc Ba, fcc Rh, fcc Au and hcp Zn.", "Our list of phases has no other structure of this formula, so none was compared."], "caution": "Some of these results are doubtful; see the notes after them.", "values": {"formation_energy_eV_per_atom": -0.364, "energy_above_hull_meV_per_atom": 44, "cohesive_energy_eV_per_atom": 2.87, "band_gap_eV": 0.0, "states_at_fermi_level_per_eV_per_atom": 0.66, "unenhanced_sommerfeld_coefficient_mJ_per_K2_per_mol_of_atoms": 1.56, "density_g_per_cm3": 4.79, "volume_Å3_per_atom": 47.97, "magnetic_order": "antiferromagnetic", "kind_of_order_is_decided_in_this_method": true, "net_moment_μB_per_formula_unit": 0.0, "formation_energy_with_spin_orbit_eV_per_atom": -0.36, "band_gap_with_spin_orbit_eV": 0.0, "states_at_fermi_level_with_spin_orbit_per_eV_per_atom": 0.67, "dimensions_of_bonding": 3, "is_polar": false, "nearest_neighbours_Å": {"Ba–Rh": 3.06, "Ba–Au": 3.28, "Ba–Zn": 3.34}, "neighbours": {"Ba1": "1 Rh at 3.13 Å and 2 Au at 3.35 Å", "Ba2": "2 Au at 3.28 Å and 1 Zn at 3.34 Å", "Ba3": "1 Rh at 3.06 Å, 1 Au at 3.31 Å and 1 Zn at 3.38 Å", "Rh": "6 Ba (4 at 3.06 and 2 at 3.13 Å) [octahedron, angles 87 to 93°]", "Au": "6 Ba (2 at 3.28, 2 at 3.31 and 2 at 3.35 Å) [octahedron, angles 82 to 95°]", "Zn": "6 Ba (2 at 3.34 and 4 at 3.38 Å) [octahedron, angles 77 to 103°]"}, "lowest_mixture_of_other_formulas": [{"formula": "Ba3Au", "space_group": "P6_322", "share_of_atoms": 0.667, "formation_energy_eV_per_atom": -0.436, "structure_is_from": "our own calculations"}, {"formula": "Ba2RhZn", "space_group": "P6_3/mmc", "share_of_atoms": 0.333, "formation_energy_eV_per_atom": -0.351, "structure_is_from": "OQMD"}], "energy_above_that_mixture_meV_per_atom": 44}, "structure": {"cell": {"a": 7.654, "b": 9.739, "c": 7.723, "beta": 90.78}, "sites": [["Ba", "2m", 0.2737, 0, 0.7027], ["Ba", "2n", 0.2931, 0.5, 0.6839], ["Ba", "4o", 0.2049, 0.2277, 0.1842], ["Rh", "1a", 0, 0, 0], ["Au", "2l", 0.5, 0.2453, 0.5], ["Zn", "1b", 0, 0.5, 0]], "relaxed_in": "r²SCAN", "before_relaxation": {"source": "a calculated one from the Alexandria database", "space_group": "P2/m", "cell": {"a": 7.623, "b": 9.766, "c": 7.832, "beta": 90.46}, "sites": [["Ba", "2m", 0.2604, 0, 0.6883], ["Ba", "2n", 0.2767, 0.5, 0.6704], ["Ba", "4o", 0.2194, 0.2289, 0.172], ["Rh", "1a", 0, 0, 0], ["Au", "2l", 0.5, 0.2464, 0.5], ["Zn", "1b", 0, 0.5, 0]]}}, "notes_on_the_results": {"notes": ["DFT reaches this structure both by itself and after a learned potential has taken the relaxation's first steps. No distortion of lower symmetry was looked for, except any that an order of spins or orbitals brings, so the crystal may be unstable against one.", "DFT often gives a metal weak moments that the real one lacks, so this one's may not be real."]}, "run_times": {"relaxation_and_ground_state": ["The learned potential PET-MAD, first guess at the structure, which DFT may not use (12 atoms): 19 s on 4 vCPUs (AMD EPYC).", "r²SCAN single point, 3 runs (12 atoms): from 12 s (60 k-points, light settings) to 49 s (3×3×3 k-mesh, spin-polarised) on 4 vCPUs (AMD EPYC), summing to 1.8 min.", "r²SCAN single point, 13 runs (spin-polarised, light settings): from 19 s (12 atoms, 72 k-points) to 3.0 min (24 atoms, 30 k-points) on 16 vCPUs, summing to 16 min.", "r²SCAN relaxation, 9 runs (spin-polarised): from 42 s (12 atoms, 36 k-points, 3 steps) to 13 min (24 atoms, 96 k-points, 6 steps) on 16 vCPUs (Intel Xeon), summing to 45 min.", "r²SCAN single point with band energies (24 atoms, 96 k-points, bands at 93 k-points, spin-polarised): 6.8 min on 16 vCPUs (Intel Xeon).", "r²SCAN single point with density of states (24 atoms, 16 k-points, 128-point k-mesh for the density of states, spin-polarised): 85 s on 16 vCPUs (AMD EPYC).", "r²SCAN+SOC single point with density of states (24 atoms, 16 k-points, 128-point k-mesh for the density of states): 13 min on 16 vCPUs (Intel Xeon).", "Together these used 22 vCPU-hours."]}}